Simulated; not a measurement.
{"material": "amorphous SiO₂/largely crystalline HfO₂ with an oxide layer of 75% Dy and 25% Ca", "family": "dipole layers between amorphous silica and largely crystalline hafnia", "design": {"dopant": "Ca", "codopant": "Dy", "share": 75}, "added_cations_1e14_per_cm2": {"Ca": 1.81, "Dy": 5.44}, "method": "Learned potentials made this structure. NEP89 quenched the two films, and PET-MAD relaxed them, and then, with every mass set to 25 u, melted the middle of the stack at 5000 K, held it at 3200 K for 4.5 ps, cooled it to 1400 K in 9 ps and then to 100 K, and relaxed it. r²SCAN in our DFT code at 500 eV (PAW, Γ point, dipole correction) then relaxed it for up to 12 steps, towards 0.12 eV/Å. Atoms tagged 0 stayed where the potentials put them, and those tagged 2 moved as one body. The undoped stacks' and crystalline oxides' values were calculated beforehand in our DFT code, with the same PAW files. A threshold shift is the vacuum step of a blank, which is the same stack with a layer of HfO₂, less this stack's. The learned potential is poor for open 4f shells, so it melted Y in place of Dy, and only the DFT relaxation tells the two apart. There Dy is trivalent, with its 4f electrons held in the core, so their levels are left out of the gap.", "check_against_measurements": "This method missed its check: for six elements, differences between mean shifts were 0.32 V off, where 0.25 was allowed and predicting no change gives 0.44. That supports a large change's direction, and not its size. The other quantities are unchecked. No measured shift was compared for Ca. Measured with Dy alone, in other stacks: about −0.25 V from a 1 nm cap, of which an unknown share reached the interface (Van Elshocht et al., Journal of Vacuum Science and Technology B 27, 209, 2009).", "limits": "There is no silicon channel, gate metal or fixed charge, and the layer was put at the interface by hand. The potentials have no explicit long-range electrostatics. PET-MAD's energies favour large dipoles more than r²SCAN's do, so it probably exaggerates differences between layers. The slab's free faces can set its gap. The melt's height is fixed by an assumed volume for each oxide, which the added thickness mostly repeats.", "note": "This is one small glass. Its step scatters from glass to glass by 0.6 to 1.2 V, depending on the layer, so only the mean of many is a prediction. A state's shares are as our DFT code divides it among the atoms, and another division would give other shares.", "caution": "Some of these results are doubtful; see the notes after them.", "zero_of_the_shifts": "The blank only adds HfO₂ to HfO₂, which should shift nothing, yet its vacuum step lies 0.26 ± 0.05 V from that of the stack with no layer, for an unknown cause. So the zero of these shifts is unsure by about that much, and those from the blank were mostly more negative than the measured ones.", "threshold_shift_of_all_cells_V": {"mean": -0.595, "standard_error": 0.078, "cells": 128, "mean_from_the_stack_with_no_layer": -0.33}, "r2SCAN": {"vacuum_step_hafnia_less_silica_eV": 0.199, "slab_gap_eV": 3.607, "highest_filled_state_shares": {"O": 0.95, "Si": 0.0, "Hf": 0.05, "Dy": 0.0, "Ca": 0.0}, "lowest_empty_state_shares": {"O": 0.61, "Si": 0.18, "Hf": 0.01, "Dy": 0.2, "Ca": 0.01}, "threshold_shift_V": -1.55, "largest_force_left_eV_per_angstrom": 0.094, "dopants": {"Ca": {"effective_coordination_number": 4.77, "oxygen_bond_angstrom": 2.395, "share_of_its_oxygens_on_Si": 0.7, "share_of_its_oxygens_on_Hf": 0.3}, "Dy": {"effective_coordination_number": 5.08, "oxygen_bond_angstrom": 2.254, "share_of_its_oxygens_on_Si": 0.42, "share_of_its_oxygens_on_Hf": 0.62}}, "Si_O_Si_bridges": 41, "oxygens_on_one_Si": 14, "O_O_bonds": 0}, "structure_from_the_learned_potentials": {"cell_angstrom": [10.5, 10.5, 29.0], "elements": "O O O O Si O O Si O Si O Si O O O O O Si Si O O Si Si Si O Si O O O Si O O O Si Si O O O Si O Si O O Si O Si O O Si O O O O O Si O O O O O O Si O Si Si O O O Si O O Si O O Hf O O O O O Hf O Hf Hf O O O Hf Hf O Hf Hf O O Hf Hf O O O O O O O O O Hf O O Hf Hf O O O O O O O Hf O O O Hf Hf Hf O Hf Hf O O O Hf O O O Hf O O O Hf O Hf O Hf O Dy O Ca O O O O O O O Dy Ca O Dy Dy O Dy O Dy", "tags": "1110101011001110101010100111111101010000011100000000000110011100111100011122121222121121222221111111221212212122121121211121112222122112211121221111111111111111111", "positions_angstrom": [[6.609, 7.183, 13.558], [7.547, 7.879, 9.938], [5.826, 9.036, 15.355], [5.884, 2.443, 5.547], [9.651, 9.97, 13.357], [0.564, 1.267, 5.462], [5.254, 3.784, 14.79], [8.22, 1.629, 8.347], [8.91, 6.045, 9.467], [2.948, 6.164, 10.157], [4.979, 0.571, 7.312], [3.121, 4.092, 7.73], [9.807, 0.451, 14.606], [0.753, 1.672, 10.018], [0.327, 9.604, 9.635], [8.508, 2.124, 5.307], [2.835, 10.102, 14.242], [9.2, 8.319, 5.924], [1.519, 8.631, 9.016], [8.0, 7.351, 5.318], [5.444, 0.867, 9.927], [5.835, 0.018, 8.565], [5.357, 8.164, 14.099], [1.862, 1.843, 8.824], [3.276, 1.653, 5.678], [4.301, 8.12, 8.937], [8.78, 1.349, 9.875], [1.579, 7.146, 9.846], [2.729, 5.546, 11.611], [8.202, 7.525, 13.493], [6.9, 5.476, 11.319], [8.927, 7.014, 12.068], [7.012, 6.582, 7.595], [7.974, 6.472, 10.789], [3.934, 6.487, 6.216], [3.057, 9.156, 9.17], [9.583, 1.3, 7.544], [5.411, 6.386, 5.522], [4.66, 1.943, 6.496], [0.157, 7.94, 5.275], [6.974, 6.236, 5.994], [8.234, 9.153, 13.393], [3.152, 2.072, 9.762], [6.009, 4.2, 16.154], [1.915, 0.639, 7.732], [9.534, 1.0, 5.94], [1.792, 3.168, 7.862], [2.84, 7.321, 5.357], [8.152, 7.243, 8.555], [7.395, 0.229, 8.159], [2.162, 9.77, 5.471], [4.149, 7.168, 7.658], [7.429, 4.682, 5.675], [3.195, 5.057, 6.442], [1.643, 8.293, 5.854], [3.55, 0.521, 11.845], [4.281, 7.08, 10.172], [9.048, 9.944, 5.673], [7.467, 2.858, 7.589], [4.183, 7.082, 14.326], [3.083, 4.985, 9.077], [3.355, 9.66, 12.758], [4.41, 3.12, 7.586], [1.981, 0.748, 6.087], [4.281, 1.594, 10.86], [9.918, 0.175, 11.881], [5.62, 8.963, 8.739], [0.245, 8.787, 13.604], [7.337, 3.072, 5.981], [9.196, 7.953, 7.527], [1.437, 8.235, 7.451], [10.133, 0.5, 10.321], [0.132, 0.253, 19.551], [7.623, 5.5, 18.851], [2.182, 0.5, 23.297], [0.43, 6.898, 23.722], [2.458, 8.58, 12.02], [2.186, 9.746, 21.713], [5.222, 0.394, 18.205], [5.683, 9.754, 21.71], [9.181, 0.501, 23.295], [5.683, 7.226, 21.91], [9.091, 9.43, 19.298], [5.682, 0.503, 23.294], [2.491, 6.153, 18.296], [0.303, 5.648, 19.54], [5.682, 1.976, 21.904], [6.513, 10.221, 16.882], [7.434, 8.34, 22.193], [7.433, 4.458, 23.666], [5.682, 5.753, 23.298], [0.434, 3.086, 22.195], [3.934, 4.457, 23.67], [0.551, 3.234, 20.108], [5.635, 8.043, 19.486], [0.637, 1.861, 18.57], [2.555, 0.992, 19.083], [6.379, 8.233, 17.716], [8.918, 6.767, 14.733], [1.736, 8.959, 17.701], [0.433, 4.456, 23.667], [9.183, 7.222, 21.901], [0.457, 8.317, 19.962], [7.436, 6.9, 23.72], [7.49, 8.486, 20.132], [7.433, 3.09, 22.193], [2.183, 7.219, 21.907], [9.321, 8.093, 17.844], [3.931, 8.338, 22.197], [9.168, 4.359, 19.451], [7.433, 9.708, 23.668], [0.431, 9.705, 23.664], [5.055, 6.205, 19.45], [2.183, 1.969, 21.906], [4.001, 3.445, 19.893], [5.479, 3.498, 17.639], [3.93, 6.899, 23.725], [5.893, 4.449, 19.512], [9.184, 1.972, 21.906], [2.154, 4.826, 15.589], [2.096, 3.324, 17.955], [2.106, 4.641, 19.538], [3.932, 3.089, 22.195], [0.193, 5.514, 15.204], [3.552, 1.808, 16.288], [2.054, 9.618, 19.557], [2.182, 5.749, 23.299], [5.682, 4.504, 21.712], [3.932, 1.649, 23.721], [3.934, 9.707, 23.67], [4.058, 1.986, 18.16], [7.432, 1.65, 23.719], [9.18, 9.749, 21.71], [3.803, 8.666, 20.018], [1.838, 2.843, 15.752], [9.184, 4.499, 21.709], [0.432, 1.647, 23.725], [10.422, 3.493, 15.278], [0.609, 7.111, 18.039], [5.654, 5.774, 16.476], [9.182, 5.752, 23.293], [0.747, 1.254, 16.639], [0.434, 8.335, 22.192], [2.185, 4.498, 21.714], [7.808, 6.519, 16.895], [9.432, 2.88, 18.116], [4.651, 1.64, 14.283], [8.262, 0.094, 17.849], [0.624, 5.267, 13.166], [2.434, 2.562, 13.888], [7.623, 4.129, 16.112], [4.926, 9.192, 12.911], [1.216, 7.247, 15.901], [9.926, 5.656, 17.097], [1.17, 9.648, 15.563], [5.332, 5.048, 12.779], [7.465, 3.306, 20.124], [3.464, 6.374, 16.245], [1.866, 3.649, 12.283], [6.786, 1.254, 15.673], [0.891, 7.211, 12.196], [4.555, 2.868, 11.812], [8.802, 2.119, 16.076]]}, "structure_after_r2SCAN": {"cell_angstrom": [10.5, 10.5, 29.0], "elements": "O O O O Si O O Si O Si O Si O O O O O Si Si O O Si Si Si O Si O O O Si O O O Si Si O O O Si O Si O O Si O Si O O Si O O O O O Si O O O O O O Si O Si Si O O O Si O O Si O O Hf O O O O O Hf O Hf Hf O O O Hf Hf O Hf Hf O O Hf Hf O O O O O O O O O Hf O O Hf Hf O O O O O O O Hf O O O Hf Hf Hf O Hf Hf O O O Hf O O O Hf O O O Hf O Hf O Hf O Dy O Ca O O O O O O O Dy Ca O Dy Dy O Dy O Dy", "tags": "1110101011001110101010100111111101010000011100000000000110011100111100011122121222121121222221111111221212212122121121211121112222122112211121221111111111111111111", "positions_angstrom": [[6.694, 7.072, 13.423], [7.537, 7.816, 9.949], [5.754, 8.918, 15.151], [5.884, 2.443, 5.547], [9.693, 9.878, 13.289], [0.564, 1.267, 5.462], [5.398, 3.643, 14.592], [8.22, 1.629, 8.347], [8.952, 6.034, 9.397], [2.967, 6.142, 10.146], [4.979, 0.571, 7.312], [3.121, 4.092, 7.73], [9.88, 0.354, 14.52], [0.757, 1.662, 10.014], [0.334, 9.599, 9.592], [8.508, 2.124, 5.307], [2.928, 9.933, 14.103], [9.2, 8.319, 5.924], [1.537, 8.612, 9.02], [8.0, 7.351, 5.318], [5.486, 0.887, 9.892], [5.835, 0.018, 8.565], [5.389, 8.016, 13.885], [1.862, 1.843, 8.824], [3.276, 1.653, 5.678], [4.316, 8.113, 8.941], [8.791, 1.37, 9.868], [1.592, 7.103, 9.797], [2.722, 5.489, 11.573], [8.278, 7.422, 13.418], [6.984, 5.327, 11.219], [8.996, 6.928, 11.984], [7.012, 6.582, 7.595], [8.019, 6.384, 10.741], [3.934, 6.487, 6.216], [3.072, 9.148, 9.15], [9.583, 1.3, 7.544], [5.411, 6.386, 5.522], [4.66, 1.943, 6.496], [0.157, 7.94, 5.275], [6.974, 6.236, 5.994], [8.286, 9.052, 13.341], [3.151, 2.068, 9.762], [6.161, 4.074, 15.942], [1.915, 0.639, 7.732], [9.534, 1.0, 5.94], [1.792, 3.168, 7.862], [2.84, 7.321, 5.357], [8.152, 7.243, 8.555], [7.395, 0.229, 8.159], [2.162, 9.77, 5.471], [4.149, 7.168, 7.658], [7.429, 4.682, 5.675], [3.195, 5.057, 6.442], [1.643, 8.293, 5.854], [3.624, 0.457, 11.758], [4.301, 7.057, 10.16], [9.048, 9.944, 5.673], [7.467, 2.858, 7.589], [4.248, 6.884, 14.046], [3.125, 4.966, 9.071], [3.411, 9.555, 12.6], [4.41, 3.12, 7.586], [1.981, 0.748, 6.087], [4.319, 1.578, 10.82], [9.908, 0.127, 11.831], [5.633, 8.96, 8.735], [0.291, 8.696, 13.495], [7.337, 3.072, 5.981], [9.196, 7.953, 7.527], [1.437, 8.235, 7.451], [10.134, 0.48, 10.29], [0.334, 0.047, 19.286], [7.803, 5.34, 18.658], [2.391, 0.287, 23.035], [0.638, 6.686, 23.459], [2.445, 8.548, 11.846], [2.394, 9.534, 21.451], [5.394, 0.244, 17.976], [5.892, 9.541, 21.448], [9.39, 0.288, 23.033], [5.891, 7.014, 21.648], [9.264, 9.273, 19.042], [5.891, 0.291, 23.032], [2.657, 5.946, 18.049], [0.514, 5.468, 19.353], [5.891, 1.764, 21.642], [6.638, 10.055, 16.641], [7.642, 8.128, 21.931], [7.642, 4.246, 23.404], [5.891, 5.54, 23.036], [0.643, 2.873, 21.933], [4.142, 4.245, 23.408], [0.759, 3.045, 19.853], [5.833, 7.854, 19.247], [0.834, 1.67, 18.34], [2.75, 0.8, 18.824], [6.562, 8.071, 17.465], [9.018, 6.642, 14.621], [1.999, 8.716, 17.473], [0.641, 4.243, 23.404], [9.392, 7.009, 21.638], [0.657, 8.125, 19.704], [7.644, 6.688, 23.458], [7.705, 8.27, 19.866], [7.642, 2.878, 21.93], [2.391, 7.006, 21.645], [9.532, 7.957, 17.576], [4.14, 8.126, 21.935], [9.367, 4.189, 19.196], [7.642, 9.496, 23.406], [0.64, 9.493, 23.402], [5.242, 6.018, 19.181], [2.391, 1.756, 21.644], [4.195, 3.243, 19.644], [5.654, 3.349, 17.404], [4.139, 6.686, 23.463], [6.088, 4.264, 19.29], [9.392, 1.76, 21.644], [2.285, 4.659, 15.358], [2.281, 3.144, 17.706], [2.307, 4.443, 19.305], [4.141, 2.877, 21.933], [0.296, 5.314, 15.075], [3.733, 1.673, 16.035], [2.267, 9.436, 19.316], [2.391, 5.537, 23.037], [5.891, 4.292, 21.45], [4.14, 1.436, 23.459], [4.142, 9.495, 23.408], [4.23, 1.83, 17.912], [7.64, 1.438, 23.457], [9.389, 9.537, 21.448], [4.002, 8.468, 19.757], [1.992, 2.659, 15.529], [9.392, 4.286, 21.447], [0.641, 1.435, 23.462], [10.559, 3.295, 15.087], [0.783, 6.924, 17.872], [5.792, 5.644, 16.239], [9.391, 5.539, 23.031], [0.968, 1.048, 16.425], [0.642, 8.123, 21.93], [2.393, 4.285, 21.452], [7.95, 6.37, 16.726], [9.63, 2.686, 17.887], [4.842, 1.508, 14.088], [8.403, -0.073, 17.6], [0.591, 5.132, 13.02], [2.505, 2.41, 13.638], [7.775, 3.994, 15.898], [4.965, 9.014, 12.665], [1.331, 7.052, 15.679], [10.06, 5.444, 16.971], [1.292, 9.473, 15.439], [5.359, 4.942, 12.672], [7.675, 3.112, 19.854], [3.574, 6.23, 16.023], [1.792, 3.554, 12.146], [6.904, 1.089, 15.432], [0.917, 7.113, 12.144], [4.677, 2.824, 11.741], [8.915, 1.956, 15.907]]}, "notes_on_the_results": {"known_limit": "Where our DFT code holds a lanthanide's 4f shell in the core, it uses pslibrary's PAW files with an added f projector. That projector was set by agreement with VASP, so a repeat in VASP isn't wholly independent. "}, "run_times": ["melt and quench of 2 cells with the learned potential PET-MAD, 64 runs (163 atoms): 2,611 to 8,496 s each on 4 vCPUs (AMD EPYC, Intel Xeon).", "r²SCAN relaxation in our DFT code, 128 runs (163 atoms): 133 to 1,072 s each on 16 vCPUs (AMD EPYC, Intel Xeon).", "HSE06 single point in our DFT code, 4 runs (163 atoms): 507 to 1,267 s each on 16 vCPUs (AMD EPYC, Intel Xeon)."]}